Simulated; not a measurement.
{"formula": "C6H6NNaO3S", "space_group": "P2_1/c", "property": "refractive index and optical absorption", "method": {"name": "r²SCAN+rVV10 by independent particles, moved to HSE06's gap, without excitons, local fields, phonons or spin–orbit coupling", "program": "dft", "known_error": "In our tests on 54 crystals with direct gaps over 1.2 eV, it missed the refractive index measured below the gap by 3% on average, while Abbe numbers were about a quarter too high, and absorption near the edge was often only half the measured."}, "notes": ["Local fields would lower the index and the absorption most for light polarised perpendicular to its layers. In our tests on four layered semiconductors, that index less the one within the layers was 0.2 to 0.6 too high, so a large birefringence may be half the real one, and a small one many times too small or of the wrong sign.", "Coordinates of k are in the reciprocal axes of the conventional cell.", "The remaining notes are on the crystal's structure and ground state.", "The gap in r²SCAN+rVV10 is typically 20 to 30% too narrow, by our tests."], "structure": {"cell": {"a": 13.812, "b": 4.894, "c": 11.263, "beta": 98.41}, "sites": [["Na", "4e", 0.054, 0.0163, 0.134], ["C", "4e", 0.2431, 0.4999, 0.8924], ["C", "4e", 0.2557, 0.1759, 0.2969], ["C", "4e", 0.3188, 0.6688, 0.9445], ["C", "4e", 0.3456, 0.1692, 0.2533], ["C", "4e", 0.4081, 0.6682, 0.9017], ["C", "4e", 0.4204, 0.5002, 0.8051], ["O", "4e", 0.0653, 0.6667, 0.8329], ["O", "4e", 0.0888, 0.242, 0.4555], ["O", "4e", 0.1391, 0.7015, 0.043], ["N", "4e", 0.1799, 0.1629, 0.7434], ["H", "4e", 0.1373, 0.0795, 0.7999], ["H", "4e", 0.1965, 0.0245, 0.6826], ["H", "4e", 0.3061, 0.6973, 0.5174], ["H", "4e", 0.3556, 0.1982, 0.6787], ["H", "4e", 0.4673, 0.7027, 0.443], ["H", "4e", 0.4896, 0.4985, 0.7703], ["S", "4e", 0.1257, 0.5327, 0.9353]], "relaxed_in": "r²SCAN+rVV10", "starting_structure": "a measured one from the Crystallography Open Database"}, "values": {"refractive_index_at_long_wavelengths": 1.72, "electronic_permittivity": 2.94, "refractive_index_at_589_nm": 1.76, "refractive_index_at_589_nm_by_polarisation": {"along b": 1.7, "nearly perpendicular to the ab plane": 1.72, "at 7° from a": 1.86}, "birefringence_at_long_wavelengths": 0.14, "birefringence_at_589_nm": 0.16, "abbe_number": 23, "onset_of_direct_absorption_at_1_per_μm_eV": 4.4, "onset_above_band_gap_eV": 0.27, "onset_of_direct_absorption_at_10_per_μm_eV": 4.47, "direct_absorption_at_589_nm_per_μm": 0, "efficiency_of_an_ideal_solar_cell_0.5_μm_thick_by_direct_absorption_percent": 0.0}, "ground_state": {"method": "r²SCAN+rVV10", "program": "dft", "energy_above_hull_meV_per_atom": 165, "magnetic_order": "none"}, "notes_on_the_results": {"notes": ["Every transition is moved up by 0.77 eV, which makes the least direct gap 4.27 eV, as in HSE06. The band gap in HSE06 is 4.13 eV, and without phonons nothing is absorbed between the two.", "The transition across r²SCAN+rVV10's least direct gap, at a point near k = (0.5, 0.36, 0), is weak: its Kane energy 2|p|²/m is 0.01 eV, as a mean over polarisations. That is summed over the 2 transitions within about 0.03 eV of the lowest. The first transition at that point whose mean Kane energy is 1 eV or more lies 0.32 eV higher.", "Some polarisation reaches 1 per μm at 4.33 eV, and at 4.48 eV all of them do, a spread of 0.15 eV. The first polarisation lies along b and the last nearly perpendicular to the bc plane, 90° apart.", "Up to 11 eV, the mean ε₂, smoothed by 0.1 eV, has 6 peaks, of which the lowest in energy and the most prominent are 2.3 at 4.6 eV, 3.2 at 5.2 eV, 3.5 at 5.6 eV and 2.4 at 6.5 eV.", "The onsets share the error of HSE06's gap. In our tests on crystals other than halides to which it gave 4 to 6 eV, HSE06 missed 14 measured band gaps by 0.4 eV on average, nearly always too narrow, and 28 edges of absorption by as much, either way.", "The remaining notes are on the crystal's structure and ground state.", "Its volume ends 5% smaller than in the measured structure from which it began. The calculation leaves out thermal and zero-point expansion."]}, "run_times": {"this_property": ["HSE06 single point with band energies (72 atoms, 8 k-points, bands at 6 k-points): 29 s on 32 vCPUs (AMD EPYC).", "r²SCAN+rVV10 single point with independent-particle optics (72 atoms, 24 k-points, 12-point k-mesh for the optics, 315 bands, k·p interpolation between the k-points): 45 s on 16 vCPUs (AMD EPYC).", "r²SCAN+rVV10 single point with independent-particle optics (72 atoms, 24 k-points, 1 k-point for the optics, 110 empty bands): 35 s on 16 vCPUs (AMD EPYC).", "Together these used 37 vCPU-minutes."]}}